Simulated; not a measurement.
{"formula": "AgV2O6", "space_group": "P-1", "property": "band gap", "method": {"name": "HSE06, without phonons or spin–orbit coupling", "program": "dft", "known_error": "We have no test on such magnets, and in our tests on 44 magnetic insulators of 3d metals HSE06 missed the measured gap by 0.7 eV on average."}, "notes": ["Whether the gap is direct is judged in the zone of the magnetic cell, which is twice as large as the crystal's primitive cell and folds its bands.", "The remaining notes are on the crystal's structure and ground state.", "r²SCAN can choose the wrong magnetic order, or give one to a crystal that really has none."], "caution": "The crystal's structure or ground state is in some doubt; see the notes after the results.", "structure": {"cell": {"a": 3.588, "b": 4.985, "c": 6.677, "alpha": 69.18, "beta": 87.1, "gamma": 69.72}, "sites": [["Ag", "1a", 0, 0, 0], ["V", "2i", 0.1712, 0.6275, 0.6398], ["O", "2i", 0.0142, 0.9533, 0.6991], ["O", "2i", 0.3109, 0.3908, 0.4337], ["O", "2i", 0.2815, 0.3469, 0.8779]], "relaxed_in": "r²SCAN", "starting_structure": "a calculated one, made by putting other elements into a structure from the Materials Project or the Crystallography Open Database and relaxing it with the learned potential PET-OMat"}, "values": {"band_gap_eV": 1.62, "gap_type": "indirect", "least_direct_gap_eV": 1.85, "sizes_of_the_largest_moments_within_atomic_spheres_μB": {"Ag": 0.49}}, "ground_state": {"method": "r²SCAN", "program": "dft", "energy_above_hull_meV_per_atom": 17, "band_gap_eV": 0.36, "magnetic_order": "antiferromagnetic"}, "notes_on_the_results": {"notes": ["The remaining notes are on the crystal's structure and ground state.", "The crystal's relaxation moved far from the starting structure."]}, "run_times": {"this_property": ["HSE06 single point with band energies (18 atoms, 36 k-points, bands at 10 k-points, spin-polarised): 66 s on 16 vCPUs (AMD EPYC)."]}}